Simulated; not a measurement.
{"formula": "Na2ZnCoF7", "space_group": "Imma", "property": "relaxed structure and formation energy", "method": {"name": "r²SCAN+U (U = 2.3 eV on Co)", "program": "dft", "known_error": "On oxides and halides with a U in our tests, it missed measured formation enthalpies by 0.03 eV per atom and volumes by 1% on average. Its competing phases and elements may have used any of our builds. Put on one zero, their energies agreed within 0.13 meV per atom in nine of ten, but about one magnetic run in fifty ended in another state."}, "notes": ["A learned potential took the relaxation's first steps, and DFT finished it. No distortion of lower symmetry was looked for, except any that an order of spins or orbitals brings, so the crystal may be unstable against one.", "The hull is built from a list of measured and predicted phases of these elements, in the same method. Most of those were relaxed by a learned potential and then loosely by DFT, which in a few left the potential's cell as it was.", "The energies of the metals with a U, and of O₂, F₂ and Cl₂, each have a shift that is fitted to measured formation enthalpies.", "In our tests on fluorides of Cr and Co, the method favoured the metal's higher valence by about 0.2 eV per metal atom, which bears on the energy above the hull.", "A label such as Na1 counts that element's sites, in the structure's order.", "The formation energy is relative to bcc Na, hcp Zn, Co's fitted energy and F₂'s fitted energy.", "Our list of phases has no other structure of this formula, so none was compared.", "Its gap is called direct or indirect in the zone of the magnetic cell, which is twice as large as the crystal's primitive cell and folds its bands.", "In our tests on five chlorides and bromides, the gap in r²SCAN with a U was up to 1.5 eV too narrow. We have tested no fluoride, whose gap may be several eV too narrow.", "r²SCAN+U can choose the wrong magnetic order, or give one to a crystal that really has none."], "caution": "Some of these results are doubtful; see the notes after them.", "structure": {"cell": {"a": 7.204, "b": 10.3, "c": 7.384}, "sites": [["Na", "4a", 0, 0, 0], ["Na", "4c", 0.25, 0.25, 0.25], ["Zn", "4d", 0.25, 0.25, 0.75], ["Co", "4b", 0, 0, 0.5], ["F", "4e", 0, 0.25, 0.8549], ["F", "8h", 0, 0.0898, 0.2715], ["F", "16j", 0.2002, 0.1157, 0.558]], "relaxed_in": "r²SCAN+U (U = 2.3 eV on Co)", "before_relaxation": {"source": "a guess, made by putting other elements into another crystal's structure, and relaxing or resizing it with learned potentials", "space_group": "Imma", "cell": {"a": 7.054, "b": 10.104, "c": 7.354}, "sites": [["Na", "4a", 0, 0, 0], ["Na", "4c", 0.25, 0.25, 0.25], ["Zn", "4d", 0.25, 0.25, 0.75], ["Co", "4b", 0, 0, 0.5], ["F", "4e", 0, 0.25, 0.8714], ["F", "8h", 0, 0.0874, 0.2765], ["F", "16j", 0.1943, 0.1127, 0.5612]]}}, "values": {"formation_energy_eV_per_atom": -2.61, "energy_above_hull_meV_per_atom": 11, "band_gap_eV": 1.56, "gap_is_direct": true, "least_direct_gap_eV": 1.56, "density_g_per_cm3": 3.68, "volume_Å3_per_atom": 12.45, "magnetic_order": "antiferromagnetic", "kind_of_order_is_decided_in_this_method": true, "net_moment_μB_per_formula_unit": 0.0, "dimensions_of_bonding": 3, "is_polar": false, "nearest_neighbours_Å": {"Co–F": 1.92, "Zn–F": 1.96, "Na–F": 2.21}, "neighbours": {"Na1": "8 F (2 at 2.21, 4 at 2.50 and 2 at 2.79 Å, the nearest two 180° apart) [NaF₈ hexagonal bipyramid]", "Na2": "8 F (4 at 2.45 and 4 at 2.69 Å) [distorted NaF₈ cube]", "Zn": "6 F (2 at 1.96 and 4 at 2.01 Å) [ZnF₆ octahedron, angles 83 to 97°]", "Co": "6 F at 1.92 Å [CoF₆ octahedron, angles 83 to 97°]", "F1": "2 Zn at 1.96 Å (133° apart) and 2 Na at 2.79 Å", "F2": "1 Co at 1.92 Å and 3 Na (1 at 2.21 and 2 at 2.45 Å)", "F3": "1 Co at 1.92 Å, 1 Zn at 2.01 Å (Co–F–Zn 136°) and 2 Na at 2.50 and 2.69 Å"}, "shortest_distances_of_other_pairs_Å": {"Na–Na": 3.6, "Na–Co": 3.6, "Zn–Zn": 3.6, "Na–Zn": 3.64, "Zn–Co": 3.64}, "lowest_mixture_of_other_formulas": [{"formula": "NaCoF4", "space_group": "P2_1/c", "share_of_atoms": 0.545, "formation_energy_eV_per_atom": -2.486, "structure_is_by_analogy": true}, {"formula": "NaZnF3", "space_group": "Pnma", "share_of_atoms": 0.455, "formation_energy_eV_per_atom": -2.783, "structure_is_from": "the Materials Project"}], "energy_above_that_mixture_meV_per_atom": 11}, "notes_on_the_results": {"notes": ["Through its 8 F, Na1 shares edges with 4 Na, 4 Zn and 2 Co, and corners with 2 Na and 2 Co. Through its 8 F, Na2 shares edges with 6 Na, 2 Zn and 4 Co. Through its 6 F, Zn shares edges with 6 Na, and corners with 2 Zn (Zn–F–Zn 133°) and 4 Co. Through its 6 F, Co shares edges with 6 Na, and corners with 2 Na and 4 Zn.", "Occupations of the d shells' natural orbitals, out of 1 for each spin, with U = 2.3 eV on Co: Co, majority 1.00 × 3, 0.99 × 2 and minority 1.00, 0.28, 0.25, 0.10, 0.09.", "The electrons with a U may settle in several states, and this is the lowest that a search found in this cell."]}, "run_times": {"relaxation_and_ground_state": ["The learned potential PET-OMat, first guess at the structure, which DFT may not use (22 atoms): 10 s on 4 vCPUs (Intel Xeon).", "r²SCAN+U single point, 5 runs (22 atoms): from 11 s (45 k-points, light settings) to 39 s (45 k-points, spin-polarised) on 4 vCPUs (Intel Xeon), summing to 2.5 min.", "r²SCAN+U single point, 17 runs (spin-polarised, light settings): from 7 s (44 atoms, 12 k-points) to 54 s (44 atoms, 64 k-points) on 16 vCPUs (Intel Xeon), summing to 6.8 min.", "r²SCAN+U search for the lowest filling of the orbitals, 3 runs (spin-polarised, light settings): from 67 s (44 atoms, 4 k-points) to 13 min (22 atoms, 2×2×2 k-mesh) on 4 vCPUs (Intel Xeon), summing to 23 min.", "r²SCAN+U relaxation, 7 runs: from 19 s (22 atoms, 45 k-points, spin-polarised, 3 steps) to 44 s (44 atoms, 18 k-points, spin-polarised, 10 steps) on 16 vCPUs (Intel Xeon), summing to 3.5 min.", "r²SCAN+U single point with band energies, 3 runs (44 atoms, 72 k-points, spin-polarised): from 35 s (bands at 10 k-points) to 69 s (bands at 54 k-points) on 16 vCPUs (Intel Xeon), summing to 2.5 min.", "Together these used 5.2 vCPU-hours."]}}